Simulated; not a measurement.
{"formula": "SbS", "space_group": "P-3m1", "property": "vacancy", "of": {"defect": "Sb vacancy", "charge": 0}, "method": {"name": "r²SCAN+rVV10 supercell, relaxed in a fixed cell", "program": "dft", "known_error": "In 25 pure metals the vacancy's energy was 0.3 eV from the measured one on average and up to 1.1 eV off; no alloy or metallic compound was checked, and of magnetic compounds only two oxides, whose O vacancies were 0.3 and 0.9 eV too high."}, "notes": ["An element's sites are numbered in the order in which the structure lists them.", "The values leave out spin–orbit coupling."], "caution": "The crystal's structure or ground state is in some doubt; see the notes after the results.", "structure": {"cell": {"a": 3.955, "c": 22.839}, "sites": [["Sb", "2c", 0, 0, 0.1216], ["Sb", "2d", "1/3", "2/3", 0.2769], ["Sb", "2d", "1/3", "2/3", 0.5365], ["S", "2c", 0, 0, 0.3389], ["S", "2d", "1/3", "2/3", 0.0609], ["S", "2d", "1/3", "2/3", 0.8001]], "relaxed_in": "r²SCAN+rVV10", "starting_structure": "a calculated one from the Alexandria database"}, "values": {"formation_energy_with_its_atom_put_in_its_element_eV": null, "element_as": null, "change_of_net_moment_muB": null}, "ground_state": {"method": "r²SCAN+rVV10", "program": "dft", "energy_above_hull_meV_per_atom": 79, "magnetic_order": "none"}, "notes_on_the_results": {"notes": ["Its energy isn't settled. Of the 58 atoms over 5.8 Å away, it moves 2 by more than the 0.5 Å that is allowed. The largest such move is S's 0.53 Å, so the supercell may be too small for it, or the crystal unstable. The crystal itself has a lower form, into which the defect lets it relax. With the atom put back, the supercell of 84 atoms relaxes to 3 meV per atom under the crystal, or 0.24 eV in all. There S has moved furthest, by 0.32 Å, and to within 0.1 Å the space group is P1. In a metal, so small a gain may come from the sampling of k-points. In a supercell of 84 atoms that repeats every 10.5 Å, the calculation gave 0.18 eV for the vacancy on Sb2, against rhombohedral Sb (space group R-3m). The vacancy is set against the supercell relaxed without it, which lies 0.24 eV under the undistorted crystal. A lone vacancy's energy in this crystal may be very different, so nothing here counts as a value. A learned potential (PET-OMat) gave DFT its first guess.", "The remaining notes are on the crystal's structure and ground state.", "Another structure of this formula, one built by analogy with a form of AsS, in space group C2/c, made of separate Sb₄S₄ molecules, lies 52 meV per atom below the crystal.", "The ground state's bands, in r²SCAN+rVV10, touch or overlap only slightly, and that functional can close a real gap."]}, "run_times": {"this_property": ["The learned potential PET-OMat, relaxations of a supercell with a vacancy (83 atoms, 3 defect positions): 1.7 min on 16 vCPUs (AMD EPYC).", "r²SCAN+rVV10 relaxation in a fixed cell, 4 runs (12 k-points): from 2.3 min (83 atoms, 14 steps) to 4.0 min (83 atoms, 12 steps) on 16 vCPUs, summing to 13 min.", "r²SCAN+rVV10 relaxation in a fixed cell, 3 runs (83 atoms, 12 k-points): from 10 s (12 steps) to 11 s (13 steps) on one H100 GPU, summing to 32 s.", "r²SCAN+rVV10 single point, 2 runs (12 atoms): 21 s (84 k-points) and 3.0 min (672 k-points) on 4 vCPUs (Intel Xeon).", "r²SCAN+rVV10 single point, 4 runs: from 5 s (83 atoms, 12 k-points) to 14 s (84 atoms, 96 k-points) on one H100 GPU, summing to 38 s.", "r²SCAN+rVV10 single point, 3 runs (83 atoms): from 33 s (12 k-points) to 6.6 min (96 k-points) on 16 vCPUs (AMD EPYC), summing to 12 min.", "Together these used 7.3 vCPU-hours and 69 s of an H100.", "Its runs, timed or not, include those on the perfect crystal, but not any shared ones behind its element's energy."]}}